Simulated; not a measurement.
{"series": "Ions by the loss of L from InBr3L (L neutral), in the gas", "what_changes": "the ligand L", "about": "These values are gathered from the members' own records, and the series may have further members that aren't given here. A pair of members is compared in the methods that have both. The methods disagree on it if two put it in opposite orders, each by more than any stated margin, and it's otherwise too close to tell if one is within that margin. Signs are counted likewise. A percentage is null where the mean size is within the margin. Agreement between methods doesn't show that they're right.", "quantities": [{"quantity": "the threshold at 0 K of dissociative ionisation, in eV", "methods_and_checks": ["A threshold is the least energy that an electron has to bring for the parts at rest, with no barrier or resonance calculated, and a negative one means that the step gives out energy. Single points in PySCF, in a triple-zeta basis with diffuse functions (quadruple zeta for CCSD(T)), on ωB97X-D3(BJ) structures, with a shared spin–orbit shift and, unless the value is vertical, zero-point energy. A member may never have been made. Each ion has the lowest form that any start reached. Other isomers weren't searched for, and may lie lower. The check that follows covers only the members that are marked as within it. On 16 measured thresholds of dissociative ionisation (of halomethanes, three hydrides and three carbonyls), ωB97M-V is off by a mean of 0.25 eV (2.1%), which passes the limit of 3% that was set beforehand, as do its trends."], "members": [{"member": "e⁻ + InBr3(C2H4) → InBr3⁺ + C2H4 + 2 e⁻ (L = C2H4, ethylene)", "ωB97M-V": 10.71, "PBE0-D3(BJ)": 10.54, "r²SCAN-D4": 10.53, "B2GP-PLYP-D3(BJ)": 10.68, "CCSD(T)": 10.76}, {"member": "e⁻ + InBr3(CO) → InBr3⁺ + CO + 2 e⁻ (L = CO, carbonyl)", "ωB97M-V": 10.47, "PBE0-D3(BJ)": 10.33, "r²SCAN-D4": 10.33, "B2GP-PLYP-D3(BJ)": 10.47, "CCSD(T)": 10.56}, {"member": "e⁻ + InBr3(PMe3) → InBr3⁺ + PMe3 + 2 e⁻ (L = PMe3, trimethylphosphine)", "ωB97M-V": 11.61, "PBE0-D3(BJ)": 11.56, "r²SCAN-D4": 11.48, "B2GP-PLYP-D3(BJ)": 11.72}, {"member": "e⁻ + InBr3(NHMe2) → InBr3⁺ + HNMe2 + 2 e⁻ (L = NHMe2, dimethylamine)", "ωB97M-V": 11.62, "PBE0-D3(BJ)": 11.42, "r²SCAN-D4": 11.42, "B2GP-PLYP-D3(BJ)": 11.64, "CCSD(T)": 11.76}, {"member": "e⁻ + InBr3(py) → InBr3⁺ + pyridine + 2 e⁻ (L = py, pyridine)", "ωB97M-V": 11.51, "PBE0-D3(BJ)": 11.33, "r²SCAN-D4": 11.33, "B2GP-PLYP-D3(BJ)": 11.56}, {"member": "e⁻ + InBr3(NCMe) → InBr3⁺ + MeCN + 2 e⁻ (L = NCMe, acetonitrile)", "ωB97M-V": 11.04, "PBE0-D3(BJ)": 10.85, "r²SCAN-D4": 10.87, "B2GP-PLYP-D3(BJ)": 11.04, "CCSD(T)": 11.14}, {"member": "e⁻ + InBr3(OMe2) → InBr3⁺ + Me2O + 2 e⁻ (L = OMe2, dimethyl ether)", "ωB97M-V": 11.16, "PBE0-D3(BJ)": 10.91, "r²SCAN-D4": 10.94, "B2GP-PLYP-D3(BJ)": 11.15, "CCSD(T)": 11.28}, {"member": "e⁻ + InBr3(thf) → InBr3⁺ + THF + 2 e⁻ (L = thf, tetrahydrofuran)", "ωB97M-V": 11.31, "PBE0-D3(BJ)": 11.05, "r²SCAN-D4": 11.09, "B2GP-PLYP-D3(BJ)": 11.32}, {"member": "e⁻ + InBr3(SMe2) → InBr3⁺ + Me2S + 2 e⁻ (L = SMe2, dimethyl sulfide)", "ωB97M-V": 11.27, "PBE0-D3(BJ)": 11.15, "r²SCAN-D4": 11.11, "B2GP-PLYP-D3(BJ)": 11.32, "CCSD(T)": 11.36}], "agreement": {"margin": 0.05, "all methods": {"on_each_member's_sign": {"agree": 9, "disagree": 0}, "on_each_pair's_order": {"agree": 34, "disagree": 0, "too_close_to_tell": 2}}, "PBE0-D3(BJ) against ωB97M-V": {"on_each_member's_sign": {"agree": 9, "disagree": 0}, "on_each_pair's_order": {"agree": 34, "disagree": 0, "too_close_to_tell": 2}, "mean_difference": -0.173, "mean_absolute_difference_as_percent_of_the_mean_size": 1.5, "mean_absolute_difference_in_changes_between_members_as_percent_of_their_mean_size": 16.3}, "r²SCAN-D4 against ωB97M-V": {"on_each_member's_sign": {"agree": 9, "disagree": 0}, "on_each_pair's_order": {"agree": 34, "disagree": 0, "too_close_to_tell": 2}, "mean_difference": -0.178, "mean_absolute_difference_as_percent_of_the_mean_size": 1.6, "mean_absolute_difference_in_changes_between_members_as_percent_of_their_mean_size": 8.2}, "B2GP-PLYP-D3(BJ) against ωB97M-V": {"on_each_member's_sign": {"agree": 9, "disagree": 0}, "on_each_pair's_order": {"agree": 34, "disagree": 0, "too_close_to_tell": 2}, "mean_difference": 0.0222, "mean_absolute_difference_as_percent_of_the_mean_size": 0.3, "mean_absolute_difference_in_changes_between_members_as_percent_of_their_mean_size": 10.3}, "CCSD(T) against ωB97M-V": {"on_each_member's_sign": {"agree": 6, "disagree": 0}, "on_each_pair's_order": {"agree": 15, "disagree": 0}, "mean_difference": 0.0983, "mean_absolute_difference_as_percent_of_the_mean_size": 0.9, "mean_absolute_difference_in_changes_between_members_as_percent_of_their_mean_size": 7.3}}}, {"quantity": "the threshold at 0 K of dissociative attachment, with the electron on what remains, in eV", "methods_and_checks": ["A threshold is the least energy that an electron has to bring for the parts at rest, with no barrier or resonance calculated, and a negative one means that the step gives out energy. Single points in PySCF, in a triple-zeta basis with diffuse functions (quadruple zeta for CCSD(T)), on ωB97X-D3(BJ) structures, with a shared spin–orbit shift and, unless the value is vertical, zero-point energy. A member may never have been made. Each ion has the lowest form that any start reached. Other isomers weren't searched for, and may lie lower. Thresholds of attachment aren't checked against measurements."], "members": [{"member": "e⁻ + InBr3(C2H4) → InBr3⁻ + C2H4 (L = C2H4, ethylene)", "ωB97M-V": -1.9, "PBE0-D3(BJ)": -1.92, "r²SCAN-D4": -2.01, "B2GP-PLYP-D3(BJ)": -1.88, "CCSD(T)": -1.93}, {"member": "e⁻ + InBr3(CO) → InBr3⁻ + CO (L = CO, carbonyl)", "ωB97M-V": -2.14, "PBE0-D3(BJ)": -2.14, "r²SCAN-D4": -2.21, "B2GP-PLYP-D3(BJ)": -2.09, "CCSD(T)": -2.13}, {"member": "e⁻ + InBr3(PMe3) → InBr3⁻ + PMe3 (L = PMe3, trimethylphosphine)", "ωB97M-V": -1.0, "PBE0-D3(BJ)": -0.91, "r²SCAN-D4": -1.06, "B2GP-PLYP-D3(BJ)": -0.85}, {"member": "e⁻ + InBr3(NHMe2) → InBr3⁻ + HNMe2 (L = NHMe2, dimethylamine)", "ωB97M-V": -0.99, "PBE0-D3(BJ)": -1.05, "r²SCAN-D4": -1.12, "B2GP-PLYP-D3(BJ)": -0.93, "CCSD(T)": -0.93}, {"member": "e⁻ + InBr3(py) → InBr3⁻ + pyridine (L = py, pyridine)", "ωB97M-V": -1.1, "PBE0-D3(BJ)": -1.14, "r²SCAN-D4": -1.21, "B2GP-PLYP-D3(BJ)": -1.0}, {"member": "e⁻ + InBr3(NCMe) → InBr3⁻ + MeCN (L = NCMe, acetonitrile)", "ωB97M-V": -1.57, "PBE0-D3(BJ)": -1.62, "r²SCAN-D4": -1.67, "B2GP-PLYP-D3(BJ)": -1.52, "CCSD(T)": -1.56}, {"member": "e⁻ + InBr3(OMe2) → InBr3⁻ + Me2O (L = OMe2, dimethyl ether)", "ωB97M-V": -1.46, "PBE0-D3(BJ)": -1.56, "r²SCAN-D4": -1.6, "B2GP-PLYP-D3(BJ)": -1.41, "CCSD(T)": -1.41}, {"member": "e⁻ + InBr3(thf) → InBr3⁻ + THF (L = thf, tetrahydrofuran)", "ωB97M-V": -1.31, "PBE0-D3(BJ)": -1.41, "r²SCAN-D4": -1.45, "B2GP-PLYP-D3(BJ)": -1.25}, {"member": "e⁻ + InBr3(SMe2) → InBr3⁻ + Me2S (L = SMe2, dimethyl sulfide)", "ωB97M-V": -1.34, "PBE0-D3(BJ)": -1.32, "r²SCAN-D4": -1.43, "B2GP-PLYP-D3(BJ)": -1.25, "CCSD(T)": -1.34}], "agreement": {"margin": 0.05, "all methods": {"on_each_member's_sign": {"agree": 9, "disagree": 0}, "on_each_pair's_order": {"agree": 34, "disagree": 0, "too_close_to_tell": 2}}, "PBE0-D3(BJ) against ωB97M-V": {"on_each_member's_sign": {"agree": 9, "disagree": 0}, "on_each_pair's_order": {"agree": 34, "disagree": 0, "too_close_to_tell": 2}, "mean_difference": -0.0289, "mean_absolute_difference_as_percent_of_the_mean_size": 3.7, "mean_absolute_difference_in_changes_between_members_as_percent_of_their_mean_size": 15.1}, "r²SCAN-D4 against ωB97M-V": {"on_each_member's_sign": {"agree": 9, "disagree": 0}, "on_each_pair's_order": {"agree": 34, "disagree": 0, "too_close_to_tell": 2}, "mean_difference": -0.106, "mean_absolute_difference_as_percent_of_the_mean_size": 7.4, "mean_absolute_difference_in_changes_between_members_as_percent_of_their_mean_size": 7.4}, "B2GP-PLYP-D3(BJ) against ωB97M-V": {"on_each_member's_sign": {"agree": 9, "disagree": 0}, "on_each_pair's_order": {"agree": 34, "disagree": 0, "too_close_to_tell": 2}, "mean_difference": 0.07, "mean_absolute_difference_as_percent_of_the_mean_size": 4.9, "mean_absolute_difference_in_changes_between_members_as_percent_of_their_mean_size": 9.1}, "CCSD(T) against ωB97M-V": {"on_each_member's_sign": {"agree": 6, "disagree": 0}, "on_each_pair's_order": {"agree": 15, "disagree": 0}, "mean_difference": 0.0167, "mean_absolute_difference_as_percent_of_the_mean_size": 1.7, "mean_absolute_difference_in_changes_between_members_as_percent_of_their_mean_size": 8.0}}}]}